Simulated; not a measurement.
{"what": "Modifying a surface, as before an etch: added HCl, on Ge(100)-(2×1), with one H on each dimer atom", "coverage": "6 HCl molecules in the cell, which is 4.7 per nm², or 3/4 for each (1×1) cell of the unreconstructed face", "series": "The coverage changes, through 1, 2, 3, 4 and 6 in the cell.", "method": "Plane-wave PAW DFT in our DFT code, with a smooth cutoff centred on 570 eV, a Γ-centred 3×3 mesh, a dipole correction, and Gaussian smearing of 0.02 eV, extrapolated to zero. Slabs and gases were relaxed in r²SCAN+rVV10. RPBE, rev-vdW-DF2 and HSE06 are single points on the r²SCAN+rVV10 structures and lattice, and of those only rev-vdW-DF2 has dispersion. The cell keeps the untreated lattice, so a modified layer can be strained. Energies have no zero-point, thermal or spin–orbit terms, and none is a barrier. Each slab's energy had a search for lower electronic states, spin-polarised ones included (a lighter one in HSE06). Each gas is the lowest of a few shapes, in each functional's own lowest spin, which needn't be the measured ground state.", "starting_surface": "Ge₅₆H₂₄, over 128.0 Å². The slab was cut from the bulk crystal, with 7 atomic layers and an H-capped back. The lowest 2 layers and their H are held.", "search": "Basin hopping with short anneals, on the learned potentials PET-MAD-XS and PET-MAD-S (1.6), which have no spin, tried 13,239 structures, with the added atoms on the surface, in its bonds and beneath it. From the lowest, 400 more were tried on another learned potential. The lowest structures on like materials and with other added elements were also tried here, first on a learned potential. The structure shown was missed by this coverage's own search, and made from the lowest on a material with other elements of the same groups. The surface's own atoms could move, but none was added or lost. A structure didn't count if a molecule had come off (but for a hydride that hydrogen bonds hold), if two like added atoms had bonded, if one lay among the held atoms, or if it stood over 6 Å above the starting top. DFT calculated 21 of them and relaxed 21, with PET-MAD-S choosing the optimiser's steps. The lowest in this cell needn't be the real surface's form, nor one that it can reach.", "known_errors": "This kind's check against measurements passed for structures, and missed for energies and levels. In r²SCAN+rVV10, 25 bond lengths of adatoms on metals, Si and Ge were off by a mean 1.3% (0.03 Å), and the commonest site was right in all 30 layers, though for I on Ni(100) the lowest structure was a rebuilt one, and not the measured overlayer. It overbound H, O, Cl and I on metals by a mean 12% of the bond to the free atom (0.41 eV in 14 cases, against a mark of 8%), and by 28% in the four with a halogen. On those 14, rev-vdW-DF2 erred by 12% and RPBE by 5%. They take the lowest calculated coverage, which can be below the measured one. In r²SCAN+rVV10, eight changes of a work function, ionisation energy or electron affinity were off by a mean 38% (0.51 eV, against a mark of 25%), and 11 of 12 measured signs were right. The largest error was 87% (2.6 eV), for O on diamond, where the search found a rebuilt layer that the real surface needn't have. No binding energy was checked on a semiconductor. Against nine measured enthalpies of reactions among main-group gases, the bare electronic energies were off by a mean 2% (0.16 eV) in r²SCAN+rVV10, 8% in RPBE, 5% in rev-vdW-DF2 and 2% in HSE06. Against four of tungsten's fluorides, which also lack spin–orbit coupling, r²SCAN+rVV10 overbound by a mean 7% (0.9 eV). Removal energies haven't been checked against measurements, and aren't etch rates. They can jump by several eV between coverages, with how well the hole heals. Of about 1,600 whose remaining atoms another calculation also reached, a fifth were over 10% lower with the rest in its lowest known form. RPBE's removal energies can be far below the others'. In one test each on Si, TiN and HfO₂, relaxing the slabs in RPBE at its own volume raised them by 1, 5 and 19% (up to 0.65 eV), which closed under a fifth of that difference. A second search, twice as hard and from another seed, ended over 0.05 eV a cell above or below the first in 3 of 78 plain overlayers, and in 33 of 76 rebuilt layers. Those 33 differed by a median 3% of the mean reaction energy (0.04 eV), and four by over 10%. On the same structures and one k-point, VASP differed from our DFT code by a mean 0.7% in both 173 reaction energies (0.01 eV) and 100 removal energies (0.03 eV). Lower structures can still have been missed. A rebuilt layer's shift of levels depends on the structure that its search ended in, which all the methods share. In 76 such layers a second search moved it by a mean 22% (0.24 eV) in r²SCAN+rVV10, and by up to 2 eV, with a change of sign. It moved 78 plain overlayers' shifts by a mean 4%, and seven of those by 0.05 to 0.5 eV.", "lowest_structure_in_r²SCAN+rVV10": "Back bonds broken in the cell: 7. Added atoms that lie beneath a neighbour: 0. Atoms other than H, N, O, S and halogens that lie over 1.2 Å from the starting places that they best match: 3 Ge (up to 3.6 Å; 2 lifted by over 1.5 Å, and at most 2.2). Still whole: 0 of the 6 HCl. New bonds among the surface's own atoms: 1 Ge–Ge.", "reaction_energies_eV (negative is downhill)": [{"reaction": "HCl(g) → HCl(surface, split or whole)", "mean_from_the_starting_surface": {"r²SCAN+rVV10": -0.5, "RPBE": -0.13, "rev-vdW-DF2": -0.42, "HSE06": -0.28}, "methods_on_its_sign": "they agree", "mean_from_4_to_6_in_the_cell": {"r²SCAN+rVV10": -0.41, "RPBE": -0.19, "rev-vdW-DF2": -0.38, "HSE06": -0.25}}], "taking_off_an_atom": {"about": "The energy to take one atom of the surface into the gas, alone or with ligands from within 5 Å. PET-MAD-S ranked up to 12 unlike atoms that have enough within that reach, mostly with only their own and the nearest others, and DFT relaxed what the easiest of those left behind. That had no further search, so each value is an upper bound on its reaction's energy in this cell. A lone atom was taken from a modified site. Bonds and moves are net changes, since a like atom can drop into the hole. Only these products were tried.", "from_this_surface": [{"leaves_as": "GeCl₃(g)", "its_unpaired_electrons_in_r²SCAN+rVV10": 1, "energy_eV": {"r²SCAN+rVV10": 2.8, "RPBE": 1.87, "rev-vdW-DF2": 2.67, "HSE06": 2.38}, "methods_on_the_sign": "they agree", "bonds_cut": {"Ge–Ge": 1}, "its_ligands": "It had 3 of its 3 ligands already.", "atoms_tried": 6, "largest_move_of_the_rest_Å": 0.69}, {"leaves_as": "GeCl₂(g)", "its_unpaired_electrons_in_r²SCAN+rVV10": 0, "energy_eV": {"r²SCAN+rVV10": 1.05, "RPBE": 0.18, "rev-vdW-DF2": 0.73, "HSE06": 0.63}, "methods_on_the_sign": "they agree", "bonds_cut": {"Ge–Ge": 1, "Ge–Cl": 1}, "net_bonds_gained_by_the_rest": {"Ge–Cl": 1}, "its_ligands": "It had 2 of its 2 ligands already.", "atoms_tried": 8, "largest_move_of_the_rest_Å": 1.63}], "from_the_starting_surface": [{"leaves_as": "GeH(g)", "its_unpaired_electrons_in_r²SCAN+rVV10": 1, "energy_eV": {"r²SCAN+rVV10": 5.78, "RPBE": 4.53, "rev-vdW-DF2": 5.07, "HSE06": 5.62}, "methods_on_the_sign": "they agree", "bonds_cut": {"Ge–Ge": 3}, "its_ligands": "It had 1 of its 1 ligand already.", "atoms_tried": 3, "largest_move_of_the_rest_Å": 1.47, "with_the_rest_in_its_lowest_known_form": {"about": "Another calculation reached a lower structure of the remaining atoms, by taking GeI off the surface with H replaced by I (1 in the cell). Getting there from this one may take several hops, which weren't calculated.", "energy_eV": {"r²SCAN+rVV10": 5.58, "RPBE": 4.3, "rev-vdW-DF2": 4.84, "HSE06": 5.41}}}]}, "the_modified_layer": {"about": "All in r²SCAN+rVV10, as means over each group. For the surface's own atoms, two numbers are the values before and after the modification. Bonds are judged by distance. A back bond joins two of the starting surface's atoms, other than H and terminal groups, and counts as broken once it's 25% longer or another atom has gone into it. ICOHP (more negative for a stronger covalent bond, and not a bond energy) and the bond order ICOBI come from our DFT code's own, still provisional projection, and compare only between bonds of the same elements. Bader's charges are left out where their basins are in doubt. Löwdin's depend on the projection, and show only trends.", "added_atoms": [{"atoms": "6 Cl, bonded to 1 Ge", "height_over_those_Å": 0.77, "Bader_charge_e": -0.54, "Löwdin_charge_e": -0.23, "Cl–Ge": {"length_Å": 2.157, "ICOHP_eV": -6.39, "ICOBI": 0.87}}, {"atoms": "6 H, bonded to 1 Ge", "height_over_those_Å": 0.73, "Bader_charge_e": -0.31, "Löwdin_charge_e": -0.03, "H–Ge": {"length_Å": 1.533, "ICOHP_eV": -6.03, "ICOBI": 0.93}}], "lowest_and_highest_added_atom_over_the_starting_top_Å": [-1.82, 1.98], "mean_distance_to_the_nearest_like_added_atom_Å": {"H": 3.04, "Cl": 3.43}, "the_surface's_atoms": [{"atoms": "2 lifted Ge, bonded to 3 Cl of the added atoms", "rise_Å": 2.19, "Bader_charge_e": [0.31, 1.37], "change_of_Löwdin_charge_e": 0.7, "back_bonds_an_atom": {"before": 3.0, "kept": 1.0, "broken": 2.0}, "kept_back_bonds": {"to": "Ge", "length_Å": [2.495, 2.43], "ICOHP_eV": [-4.79, -5.34], "ICOBI": [0.886, 0.838]}}, {"atoms": "6 Ge, bonded to 1 H of the added atoms", "rise_Å": 0.22, "Bader_charge_e": [0.2, 0.61], "change_of_Löwdin_charge_e": 0.1, "back_bonds_an_atom": {"before": 3.3, "kept": 2.0, "broken": 1.3, "new": {"Ge": 0.2}}, "kept_back_bonds": {"to": "Ge", "length_Å": [2.452, 2.436], "ICOHP_eV": [-5.18, -5.3], "ICOBI": [0.899, 0.917]}}], "broken_back_bonds_in_the_cell": 7}, "levels_eV": {"about": "The edges are the highest filled and lowest empty levels on the mesh, from the vacuum over the top face. The whole slab's are often states of its untreated back, so the upper half's take only levels with a third or more of their weight above about the starting slab's middle, and can jump by 1 eV or more as a level crosses that share. They are a thin slab's, which may be surface states, and aren't the bulk's ionisation energy or electron affinity.", "edges": {"r²SCAN+rVV10": {"before": {"whole_slab": [-4.92, -3.54], "upper_half": [-4.92, -3.54]}, "after": {"whole_slab": [-6.01, -4.36], "upper_half": [-6.02, -4.36]}}, "HSE06": {"before": {"whole_slab": [-5.09, -3.35], "upper_half": [-5.09, -3.35]}, "after": {"whole_slab": [-6.21, -4.17], "upper_half": [-6.22, -4.17]}}}, "rise_of_the_vacuum_level_over_the_held_atoms'_potential": {"r²SCAN+rVV10": 1.04, "RPBE": 1.02, "rev-vdW-DF2": 1.02, "HSE06": 1.07}}, "other_structures": {"others_that_r²SCAN+rVV10_relaxed_to_within_0.01_to_0.2_eV_a_cell": 2, "some_with_other_sites_or_bonds (which needn't be the next lowest)": [{"r²SCAN+rVV10_energy_above_this_one_eV_a_cell": 0.1, "added_atoms": "6 Cl bonded to 1 Ge; 6 H bonded to 1 Ge. Broken bonds of the surface's own: 8. New ones: 2."}]}, "structure": {"about": "Relaxed in r²SCAN+rVV10, in Cartesian Å, and without its 48 deepest atoms.", "cell": [[11.313, 0.0, 0.0], [0.0, 11.313, 0.0], [0.0, 0.0, 30.0]], "added": ["Cl 7.10 6.33 14.69", "Cl 1.26 1.02 14.59", "Cl 3.83 5.20 14.49", "Cl 10.48 9.57 14.48", "Cl 6.40 3.08 13.70", "Cl 2.41 9.31 13.41", "H 6.39 10.50 12.43", "H 8.39 4.93 12.32", "H 9.67 7.36 12.00", "H 1.58 4.06 11.86", "H 1.28 6.92 11.28", "H 7.92 2.27 10.89"], "others": ["Ge 5.75 5.13 13.51", "Ge 0.70 10.63 13.40", "H 10.72 5.35 13.10", "H 9.92 3.01 12.69", "H 3.28 2.44 12.66", "H 7.92 9.04 12.57", "Ge 9.83 4.46 12.23", "H 4.62 0.90 12.21", "H 10.12 1.09 11.85", "H 4.34 6.99 11.58", "Ge 5.57 11.31 11.43", "Ge 8.63 8.34 11.43", "Ge 2.63 3.04 11.42", "Ge 11.16 0.12 11.27", "Ge 5.39 5.91 11.24", "H 3.32 8.98 10.74", "Ge 7.02 1.36 10.03", "Ge 1.46 1.44 10.00", "Ge 7.13 7.08 10.00", "Ge 4.19 4.22 9.98", "Ge 9.88 9.83 9.97", "Ge 4.27 9.89 9.96", "Ge 10.45 4.76 9.90", "Ge 0.91 6.54 9.83", "Ge 5.66 2.82 8.62", "Ge 8.47 11.31 8.61", "Ge 8.56 5.66 8.59", "Ge 0.04 2.87 8.59", "Ge 2.85 11.31 8.59", "Ge 5.69 8.48 8.58", "Ge 11.29 8.43 8.57", "Ge 2.78 5.62 8.55"]}, "run_times": ["r²SCAN+rVV10 relaxation of the starting surface in our DFT code, with other functionals' single points (80 atoms): 1,788 s on 16 vCPUs (Intel Xeon).", "r²SCAN+rVV10 relaxations of a gas in our DFT code, with other functionals' single points, 4 runs (2 to 4 atoms): 291 to 582 s each on 8 vCPUs (AMD EPYC).", "relaxations with the treatment undone, on the learned potential PET-MAD-S (1.6): 20 s on 16 vCPUs (AMD EPYC 9755).", "r²SCAN+rVV10 relaxations of the surfaces that products leave behind, in our DFT code, with other functionals' single points, 2 runs (78 to 88 atoms): 7,015 to 8,204 s each on 16 vCPUs (AMD EPYC 9755, Intel Xeon).", "HSE06 single points in our DFT code, from r²SCAN+rVV10's states, 2 runs (80 to 92 atoms): 100 to 156 s each on one H100.", "a look for atoms to remove, on the learned potential PET-MAD-S (1.6), 2 runs: 29 to 40 s each on 16 vCPUs (Intel Xeon).", "basin hopping on the learned potentials PET-MAD-XS and PET-MAD-S (1.6), 2 runs (92 atoms): 1,631 to 2,485 s each on 16 vCPUs (AMD EPYC).", "random changes to structures, with no calculation, 2 runs: 5 to 6 s each on 4 vCPUs (AMD EPYC, Intel Xeon).", "relaxations with a learned potential, and not DFT, 6 runs (92 atoms): 1 to 18 s each on one shared H100.", "r²SCAN+rVV10 relaxations of a coverage's candidates in our DFT code, with other functionals' single points, 2 runs (92 atoms): 1,180 to 6,239 s each on 16 vCPUs (AMD EPYC 9755, Intel Xeon)."]}